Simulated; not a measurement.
{"formula": "Sc5SbSe5", "space_group": "C2/m", "property": "surface energy and work function", "of": {"face": "(0 0 1)", "terminations": ["Se, with Sc at 1.14 Å and Se at 1.23 Å beneath it as cut", "Sc, with Se at 0.08 Å beneath it as cut"]}, "method": {"name": "r²SCAN on a slab", "program": "dft", "known_error": "In our r²SCAN tests, work functions were 0.2 eV too low on average and up to 0.7 (37 faces of 16 crystals), and five elements' mean surface energies within 21% of measurement; compounds' are untested."}, "notes": ["The surface stress is rough: in our test on one face of a metal, it went from 0.8 to 1.9 N/m with the mesh and the thickness.", "The cut breaks 11.7 Sc–Se (2.68 to 2.70 Å) bonds per nm², for the two new faces together.", "The slab's two sides differ, so its energy and stress are their means, and any pair of numbers is in the order of the terminations.", "The slab is bare and stoichiometric. A learned potential (PET-OMat) chose its cut and starting positions, from which r²SCAN relaxed it, with its middle held. A reconstruction may have been missed, and no other thickness was tried.", "The values leave out spin–orbit coupling."], "values": {"mean_surface_energy_J_per_m2": 0.79, "work_function_eV": [4.83, 2.72], "mean_tensile_surface_stress_averaged_over_directions_N_per_m": 0.3, "outer_atoms_move_out_from_slab_middle_A": [{"Se": -0.02}, {"Sc": -0.29}]}, "structure": {"cell": {"a": 12.305, "b": 5.545, "c": 7.801, "beta": 108.23}, "sites": [["Sc", "2a", 0, 0, 0], ["Sc", "4i", 0.3316, 0, 0.6544], ["Sc", "4i", 0.3342, 0, 0.1802], ["Sb", "2b", 0, 0.5, 0], ["Se", "2d", 0, 0.5, 0.5], ["Se", "4i", 0.1647, 0, 0.3344], ["Se", "4i", 0.1714, 0, 0.8391]], "relaxed_in": "r²SCAN", "starting_structure": "a calculated one from the Alexandria database", "slab": {"atoms": 22, "thickness_A": 14.8, "surface_cell": {"a": 5.55, "b": 6.75, "gamma": 114.3}}}, "ground_state": {"method": "r²SCAN", "program": "dft", "energy_above_hull_meV_per_atom": 38, "magnetic_order": "none"}, "notes_on_the_results": {"notes": ["Another cut of this face gives 0.74 J/m²."]}, "run_times": {"this_property": ["The learned potential PET-OMat, first guess at the structure, which DFT may not use (11 atoms): 9 s on 4 vCPUs (AMD EPYC).", "The learned potential PET-OMat, screening and relaxations of candidate slabs, 3 runs (at most 112 atoms): from 19 s (1 face) to 4.5 min (15 faces) on 16 vCPUs, summing to 5.4 min.", "r²SCAN relaxation in a fixed cell (44 atoms, 15 k-points, cell with vacuum, 4 steps): 4 s on one H100 GPU.", "r²SCAN relaxation in a fixed cell, 3 runs (cell with vacuum, 5 steps): from 40 s (22 atoms, 49 k-points) to 97 s (44 atoms, 24 k-points) on 16 vCPUs (AMD EPYC), summing to 3.0 min.", "r²SCAN single point, 2 runs: 3.5 min (11 atoms, 1,200 k-points) and 7.8 min (44 atoms, 35 k-points, cell with vacuum) on 4 vCPUs.", "r²SCAN single point, 6 runs: from 25 s (11 atoms, 900 k-points) to 95 s (22 atoms, 486 k-points) on 16 vCPUs (AMD EPYC), summing to 6.0 min.", "Together these used 4.6 vCPU-hours and 4 s of an H100.", "These runs were for 4 cuts of its faces together."]}}